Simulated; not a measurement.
{"property": "core-level binding energies and their shifts (XPS)", "surface": "Si(111), with one H on each top Si atom", "species": "Hacac (acetylacetone (enol)), after a reaction on the surface. It has become C5H9O2 (with H from the slab, bonded to the surface's Si). Within the slab 1 Si–H bond opened.", "structure_from": "r²SCAN+rVV10 in our DFT code relaxed it, after a search with a learned potential. That search was for the whole adsorbate and met this product on the way, so other products may lie lower, and the barrier to it wasn't calculated. In that functional it lies at -1.09 eV from the clean slab and the free adsorbate.", "series": ["Core levels of the products of the adsorption of the β-diketones on Si(111), with one H on each top Si atom, changing the end groups", "Core levels of the products of the adsorption of Hacac on the H-ended close-packed faces of group IV, changing the crystal", "Core levels of the products of the adsorption of Hacac on H-ended Si, changing the face", "Core levels of the products of the adsorption of Hacac on Si(111), changing how the surface is ended"], "slab": "The slab was cut from the bulk crystal, with 3 bilayers and an H-capped back. The lowest bilayer and its H are held. Here its cell has 54 Si, 26 H, 5 C and 2 O in all, on 1.15 nm², which makes 0.87 of the added species per nm².", "definition": "A binding energy is the energy that takes one electron out of that atom's core shell, with the other electrons relaxed and the nuclei held, as in the main line of an X-ray photoelectron spectrum (XPS). It counts from the clean face's vacuum level, with the substrate's own lines held where they are on the clean face, as spectra are aligned in practice. A measured spectrum counts from the sample's Fermi level, and so lies several eV lower, so it's the distances between the lines here, the substrate's included, that compare with one. A shift is this line less the other, so that a positive one is a higher binding energy. Its initial-state part is the change in the depth of the shell's Kohn–Sham level without a hole, and its final-state part is the rest, which is negative where the hole is better screened. Satellites, multiplets and vibrations are left out.", "method": "Plane-wave PAW DFT in VASP 6.6.1, in r²SCAN, HSE06 and PBEsol, all on that one structure, with a cutoff of 450 eV, real-space projectors, Gaussian smearing of 0.05 eV, a shifted 2×2 mesh, and the Coulomb kernel cut off across the vacuum. The PAW files are Si_GW, H, C and O. Each energy is the difference of two self-consistent total energies, with and without the hole (ΔSCF). The hole is spherical and has no spin, and the rest of the core is frozen. The runs have no spin. The electron leaves the slab. Our own classical correction turns the thin slab, with a hole in every cell, into a thick solid with one hole. It treats the hole as a charge in a layered dielectric (after Komsa and Pasquarello, Phys. Rev. Lett. 110, 095505, 2013), whose permittivity is the slab's own answer to a field in r²SCAN. With a hole the bands' fillings are held, with few or no empty bands, so VASP's warnings of too few bands and of their order are expected. The energy is minimised until a step gains under 3 meV, or for at most 16 steps (twice, if those still gain over 30), in PBEsol from the ground state's orbitals, and then in each other functional from the last one's. That aims at the state which grows out of the ground state, though where the hole pulls an empty level down, electrons can drift into it. HSE06 took one point of that mesh, plus r²SCAN's change from there to the whole mesh. Charges are Bader's, from critic2, and count the hole's own. They're only a rough guide to a shift, since a hole makes its atom's basin swell, and the border between two atoms of one element moves easily. So a species' gain of Bader electrons overstates what the hole draws from the slab, most of all where its atom is bonded to the surface. A bond here is a distance within about 0.4 Å of the sum of two covalent radii.", "scale": "The calculation gives only differences, so each functional is made to match one measured line of each element, which no shift depends on: O 1s at 539.9 eV in H2O gas (as given by Ozaki et al., 2016); C 1s at 290.84 eV in CH4 gas (as given by Wang and Chong, 2025); Si 2p3/2 at 107.1 eV in SiH4 gas (our estimate from the 107.3 eV that Ozaki et al., 2016 give for Si 2p, which we take for the doublet's centre).", "known_errors": "Our lab check was on bare and ended faces of Si, Ge, diamond and SiC, small organic molecules on Si and Ge, and bare III–V faces. r²SCAN missed 31 measured shifts between two lines of one element in one sample by 0.12 eV on average, or 25% of their mean size (HSE06 by 0.12 eV and PBEsol by 0.14 eV), and by 0.6 at most, and had the right sign in 24 of the 25 of 0.2 eV or more. It missed 6 distances between lines of unlike elements by 0.17 eV on average, or 0.06% (HSE06 by 0.16 eV and PBEsol by 0.24 eV), and by 0.3 at most. In a change of those from one species or surface to another it missed by 0.23 eV, or 25% of the changes' mean size. That met our own marks. On the molecules by which we chose the PAW files, r²SCAN's shifts differed on average from those of all-electron PySCF, whose whole core relaxes, by 0.03 eV for O (2%; 8 molecules; 0.05 eV in the final-state part alone), 0.05 eV for C (1%; 10 molecules; 0.03 eV in the final-state part alone) and 0.18 eV for Si (7%; 6 molecules; 0.11 eV in the final-state part alone). In tests on a few insulators and semiconductors, a line moved by 0.03 eV on average and 0.16 at most with the holes twice as far apart, at the same coverage (21 holes, in PBEsol); by 0.03 eV on average and 0.10 at most with a thicker slab (9 holes, in PBEsol); by 0.01 eV on average and 0.08 at most with a finer k-mesh (15 holes, in PBEsol); by 0.03 eV on average and 0.13 at most with a cutoff of 600 eV and exact projectors (9 holes, in r²SCAN). No shift of a surface species from a free molecule was checked against measurements, and such a one also has the error of the face's vacuum level. The lines are for this coverage, and include the field of the species in the other cells. In three PBEsol tests outside metals, a quarter of the coverage moved a line by 0.14 to 0.37 eV, or 14 to 27% of the species' change to the vacuum level. A line also depends on its structure: bonds 0.02 Å shorter moved one molecule's Hf 4f by 0.22 eV.", "substrate": {"about": "Its own lines are of a hole on one atom near the clean slab's middle, which is only 4 Å under its outermost atoms, moved by their initial-state shifts to the mean of that element's atoms there.", "binding_energy_eV": {"Si 2p3/2": {"r²SCAN": 103.99, "HSE06": 104.06, "PBEsol": 104.13}}, "electronic_permittivity_in_the_slab's_middle_in_r²SCAN": 10.7, "change_of_the_vacuum_level_from_the_clean_face's_in_r²SCAN_eV": -0.1}, "lines": [{"line": "O 1s", "atom": "O1", "which_is": "O in C5H9O2, bonded to C, and to Si of the surface", "atoms_like_it_with_itself": 1, "bond_lengths_ang": {"C": [1.46], "surface Si": [1.67]}, "hydrogen_bonds": ["accepted from O, 1.82 Å from the H"], "height_over_the_clean_face's_outermost_heavy_atom_ang": 1.7, "binding_energy_eV": {"r²SCAN": 536.37, "HSE06": 536.32, "PBEsol": 536.46}, "shifts": [{"from": "free Hacac's O bonded to C", "eV": {"HSE06": -0.86, "PBEsol": -0.87}, "initial-state_part_in_r²SCAN_eV": 0.92, "final-state_part_in_r²SCAN_eV": -1.77}], "in_r²SCAN": {"bader_charge_without_and_with_the_hole_e": [-1.38, -0.82], "species'_gain_of_bader_electrons_with_the_hole": 0.2, "correction_for_the_hole's_images_already_included_eV": 2.77}}, {"line": "C 1s", "atom": "C2", "which_is": "C in C5H9O2, bonded to H, O and 2 C", "atoms_like_it_with_itself": 1, "bond_lengths_ang": {"H": [1.1], "O": [1.46], "C": [1.5, 1.52]}, "height_over_the_clean_face's_outermost_heavy_atom_ang": 2.5, "binding_energy_eV": {"r²SCAN": 291.06, "HSE06": 291.12, "PBEsol": 291.04}, "shifts": [{"from": "free Hacac's C bonded to O and 2 C (the one at 292.87 eV in r²SCAN, 1.25, 1.43 and 1.50 Å from its heavy neighbours)", "eV": {"r²SCAN": -1.8, "HSE06": -1.96, "PBEsol": -1.8}, "initial-state_part_in_r²SCAN_eV": -0.28, "final-state_part_in_r²SCAN_eV": -1.52}], "in_r²SCAN": {"bader_charge_without_and_with_the_hole_e": [0.51, -0.61], "species'_gain_of_bader_electrons_with_the_hole": 0.17, "correction_for_the_hole's_images_already_included_eV": 2.96}}, {"line": "O 1s", "atom": "O3", "which_is": "O in C5H9O2, bonded to H and C", "atoms_like_it_with_itself": 1, "bond_lengths_ang": {"H": [0.97], "C": [1.36]}, "hydrogen_bonds": ["donated to O, 1.82 Å from the H"], "height_over_the_clean_face's_outermost_heavy_atom_ang": 3.3, "binding_energy_eV": {"r²SCAN": 537.38, "HSE06": 537.34, "PBEsol": 537.37}, "shifts": [{"from": "free Hacac's O bonded to H and C", "eV": {"r²SCAN": -1.31, "HSE06": -1.33, "PBEsol": -1.35}, "initial-state_part_in_r²SCAN_eV": -0.22, "final-state_part_in_r²SCAN_eV": -1.09}], "in_r²SCAN": {"bader_charge_without_and_with_the_hole_e": [-1.23, -0.75], "species'_gain_of_bader_electrons_with_the_hole": 0.11, "correction_for_the_hole's_images_already_included_eV": 3.1}}, {"line": "C 1s", "atom": "C4", "which_is": "C in C5H9O2, bonded to 2 C and O", "atoms_like_it_with_itself": 1, "bond_lengths_ang": {"C": [1.34, 1.49], "O": [1.36]}, "height_over_the_clean_face's_outermost_heavy_atom_ang": 3.6, "binding_energy_eV": {"r²SCAN": 290.78, "HSE06": 290.84, "PBEsol": 290.79}, "shifts": [{"from": "free Hacac's C bonded to O and 2 C (the one at 292.87 eV in r²SCAN, 1.31, 1.38 and 1.49 Å from its heavy neighbours)", "eV": {"r²SCAN": -2.09, "HSE06": -2.17, "PBEsol": -2.07}, "initial-state_part_in_r²SCAN_eV": -0.8, "final-state_part_in_r²SCAN_eV": -1.29}], "in_r²SCAN": {"bader_charge_without_and_with_the_hole_e": [0.35, -0.61], "species'_gain_of_bader_electrons_with_the_hole": 0.11, "correction_for_the_hole's_images_already_included_eV": 3.15}}, {"line": "C 1s", "atom": "C5", "which_is": "C in C5H9O2, bonded to H and 2 C", "atoms_like_it_with_itself": 1, "bond_lengths_ang": {"H": [1.08], "C": [1.34, 1.5]}, "height_over_the_clean_face's_outermost_heavy_atom_ang": 3.3, "binding_energy_eV": {"r²SCAN": 288.52, "HSE06": 288.55, "PBEsol": 288.6}, "shifts": [{"from": "free Hacac's C bonded to H and 2 C", "eV": {"r²SCAN": -1.62, "HSE06": -1.61, "PBEsol": -1.64}, "initial-state_part_in_r²SCAN_eV": -0.21, "final-state_part_in_r²SCAN_eV": -1.41}], "in_r²SCAN": {"bader_charge_without_and_with_the_hole_e": [0.12, -1.24], "species'_gain_of_bader_electrons_with_the_hole": 0.11, "correction_for_the_hole's_images_already_included_eV": 3.15}}, {"line": "C 1s", "atom": "C6", "which_is": "C in C5H9O2, bonded to 3 H and C", "atoms_like_it_with_itself": 2, "bond_lengths_ang": {"H": [1.09, 1.09, 1.09], "C": [1.52]}, "height_over_the_clean_face's_outermost_heavy_atom_ang": 3.5, "binding_energy_eV": {"r²SCAN": 289.37, "HSE06": 289.37, "PBEsol": 289.36}, "shifts": [{"from": "free Hacac's C bonded to 3 H and C (the one at 290.88 eV in r²SCAN, 1.50 Å from its heavy neighbour)", "eV": {"r²SCAN": -1.51, "HSE06": -1.57, "PBEsol": -1.52}, "initial-state_part_in_r²SCAN_eV": -0.1, "final-state_part_in_r²SCAN_eV": -1.41}], "in_r²SCAN": {"bader_charge_without_and_with_the_hole_e": [0.09, -1.08], "species'_gain_of_bader_electrons_with_the_hole": 0.11, "correction_for_the_hole's_images_already_included_eV": 3.12}}, {"line": "Si 2p3/2", "atom": "Si7", "which_is": "surface Si bonded to 3 Si, and to O of the species", "atoms_like_it_with_itself": 1, "bond_lengths_ang": {"Si": [2.34, 2.36, 2.36], "species O": [1.67]}, "height_over_the_clean_face's_outermost_heavy_atom_ang": 0.0, "binding_energy_eV": {"r²SCAN": 104.78, "HSE06": 104.86, "PBEsol": 104.83}, "shifts": [{"from": "the substrate's own line", "eV": {"r²SCAN": 0.79, "HSE06": 0.8, "PBEsol": 0.71}, "initial-state_part_in_r²SCAN_eV": 0.47, "final-state_part_in_r²SCAN_eV": 0.32}], "in_r²SCAN": {"bader_charge_without_and_with_the_hole_e": [0.87, -0.33], "correction_for_the_hole's_images_already_included_eV": 2.48}}], "agreement_of_the_functionals": {"shifts_whose_sign_they_agree_on": 7, "shifts_whose_sign_they_disagree_on": 0, "their_mean_span": "0.07 eV, or 5% of the shifts' mean size"}, "clean_face's_top_atoms'_binding_energies_in_r²SCAN_eV": ["Si bonded to H and 3 Si, 0.0 Å deep: 104.18", "Si bonded to 4 Si, 0.8 Å deep: 104.00"], "structure": {"about": "In Å, with z along the outward normal. The atoms with lines are numbered, and the rest of the species and the slab's nearest atoms follow.", "cell_ang": [[11.531, 0.0, 0.0], [-5.766, 9.986, 0.0], [0.0, 0.0, 24.0]], "atoms": ["O1 0.00 0.00 0.00", "C2 -1.04 -0.55 0.87", "O3 0.04 2.14 1.60", "C4 -1.21 1.73 1.96", "C5 -1.74 0.55 1.62", "C6 -0.38 -1.57 1.78", "Si7 -0.13 -0.06 -1.66", "H -1.77 -1.06 0.24", "C -1.92 2.76 2.76", "H 0.39 -1.09 2.38", "H 0.08 -2.37 1.19", "H -1.12 -2.01 2.45", "H -2.74 0.32 1.96", "H -1.99 3.69 2.20", "H -2.91 2.43 3.04", "H -1.34 2.99 3.67", "H 0.39 1.47 0.99", "Si 1.78 1.04 -2.45", "Si -2.08 1.04 -2.41", "Si -0.16 -2.29 -2.42", "H -2.10 3.29 -0.18", "H 1.79 -3.43 -0.18", "H -2.09 -3.45 -0.19", "H -4.05 -0.08 -0.18", "H 1.80 3.27 -0.18", "Si -2.08 -3.42 -1.68", "Si -4.01 -0.07 -1.68", "Si 1.77 -3.41 -1.68", "Si 1.77 3.26 -1.68"]}, "run_times": ["the ground state of a slab in VASP, in PBEsol and then r²SCAN, with its answer to a field (87 atoms): 422 s on 16 vCPUs (AMD EPYC).", "the ground state of a slab in VASP, in PBEsol and then r²SCAN and then HSE06 (87 atoms): 477 s on 16 vCPUs (AMD EPYC).", "a core hole of a slab in VASP, in PBEsol and then r²SCAN, 7 runs (87 atoms): 200 to 377 s each on 16 vCPUs (AMD EPYC, Intel Xeon).", "a core hole of a slab in VASP, in PBEsol and then r²SCAN and then HSE06, 7 runs (87 atoms): 287 to 564 s each on 16 vCPUs (AMD EPYC)."]}